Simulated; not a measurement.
{"formula": "Rb2KCeCl6", "space_group": "P2_1/c", "property": "relaxed structure and formation energy", "method": {"name": "r²SCAN+U (U = 1 eV on Ce)", "program": "dft", "known_error": "On oxides and halides of Ce and uranium in our tests, it missed measured formation enthalpies by 0.04 eV per atom on average."}, "notes": ["A learned potential took the relaxation's first steps, and DFT finished it. No distortion of lower symmetry was looked for, except any that an order of spins or orbitals brings, so the crystal may be unstable against one.", "The hull is built from a list of measured and predicted phases of these elements, in the same method. Most of those were relaxed by a learned potential and then loosely by DFT, which in a few left the potential's cell as it was.", "The energies of the metals with a U, and of O₂, F₂ and Cl₂, each have a shift that is fitted to measured formation enthalpies.", "A label such as Cl1 counts that element's sites, in the structure's order.", "The formation energy is relative to bcc Rb, bcc K, Ce's fitted energy and Cl₂'s fitted energy.", "Our list of phases has no other structure of this formula, so none was compared.", "The electrons with a U may settle in several states, and this is the lowest that a search found in this cell. The moment on Ce is the spin alone, without the orbital moment, which opposes the spin and is usually larger.", "In our tests on UO₂, CeO₂ and CeF₃, the gap in r²SCAN+U was about 1 to 3 eV too narrow (against the measured gaps in Chen and Kaltsoyannis, J. Phys. Chem. C 126, 11426, 2022; Lukens et al., Chemical Science, 2023; and Itoh et al., Journal of Luminescence, 2009).", "r²SCAN+U can choose the wrong magnetic order, or give one to a crystal that really has none."], "caution": "Some of these results are doubtful; see the notes after them.", "values": {"formation_energy_eV_per_atom": -2.45, "energy_above_hull_meV_per_atom": 19, "band_gap_eV": 2.18, "gap_is_direct": true, "least_direct_gap_eV": 2.18, "density_g_per_cm3": 2.72, "volume_Å3_per_atom": 34.4, "magnetic_order": "ferromagnetic", "kind_of_order_is_decided_in_this_method": false, "net_moment_μB_per_formula_unit": 1.0, "dimensions_of_bonding": 3, "is_polar": false, "nearest_neighbours_Å": {"Ce–Cl": 2.76, "K–Cl": 3.08, "Rb–Cl": 3.29}, "neighbours": {"Rb": "8 Cl at 3.29 to 4.06 Å [1 more Cl at 4.62 Å]", "K": "6 Cl (4 at 3.08 and 2 at 3.11 Å) [KCl₆ octahedron, angles 85 to 95°]", "Ce": "6 Cl (2 at 2.76, 2 at 2.77 and 2 at 2.78 Å) [CeCl₆ octahedron]", "Cl1": "1 Ce at 2.77 Å, 1 K at 3.08 Å and 3 Rb (1 at 3.31, 1 at 3.56 and 1 at 3.84 Å)", "Cl2": "1 Ce at 2.78 Å, 1 K at 3.11 Å and 3 Rb (1 at 3.34, 1 at 3.49 and 1 at 4.06 Å)", "Cl3": "1 Ce at 2.76 Å, 1 K at 3.08 Å and 2 Rb at 3.29 and 3.31 Å"}, "lowest_mixture_of_other_formulas": [{"formula": "Rb2CeCl5", "space_group": "Pnma", "share_of_atoms": 0.8, "formation_energy_eV_per_atom": -2.529, "structure_is_from": "the Materials Project"}, {"formula": "KCl", "space_group": "Fm-3m", "share_of_atoms": 0.2, "formation_energy_eV_per_atom": -2.226, "structure_is_from": "the Materials Project"}], "energy_above_that_mixture_meV_per_atom": 19}, "structure": {"cell": {"a": 7.662, "b": 8.156, "c": 13.286, "beta": 124.03}, "sites": [["Rb", "4e", 0.2191, 0.073, 0.7464], ["K", "2a", 0, 0, 0], ["Ce", "2d", 0.5, 0, 0.5], ["Cl", "4e", 0.1551, 0.1842, 0.4467], ["Cl", "4e", 0.2566, 0.7179, 0.4346], ["Cl", "4e", 0.3803, 0.0451, 0.2635]], "relaxed_in": "r²SCAN+U (U = 1 eV on Ce)", "before_relaxation": {"source": "a calculated one from the Alexandria database", "space_group": "P2_1/c", "cell": {"a": 7.794, "b": 8.2, "c": 13.564, "beta": 124.51}, "sites": [["Rb", "4e", 0.2231, 0.0669, 0.7469], ["K", "2a", 0, 0, 0], ["Ce", "2d", 0.5, 0, 0.5], ["Cl", "4e", 0.1608, 0.1861, 0.4461], ["Cl", "4e", 0.2554, 0.7213, 0.4342], ["Cl", "4e", 0.3811, 0.0459, 0.2669]]}}, "notes_on_the_results": {"notes": ["The magnetic order is undecided, since the lowest states are too close to rank with confidence. The spins lie 7.7 Å or more apart and hardly couple, so they would be paramagnetic at all but the lowest temperatures.", "Occupations of the f shells' natural orbitals, out of 1 for each spin, with U = 1 eV on Ce: Ce, majority 1.00, 0.03 × 3, 0.01 × 3 and minority 0.02 × 3, 0.01 × 3, 0.00.", "The band gap is direct, at the zone-boundary point k = (0, 0.5, 0.5). Both edges of the gap belong to the majority spin. The valence bands are as high at Γ, to within 0.01 eV. Here k is in the reciprocal axes of the conventional cell."]}, "run_times": {"relaxation_and_ground_state": ["The learned potential PET-MAD, first guess at the structure, which DFT may not use (20 atoms): 22 s on 4 vCPUs (AMD EPYC).", "r²SCAN+U single point, 11 runs (spin-polarised): from 22 s (20 atoms, 18 k-points, light settings) to 2.0 min (20 atoms, 60 k-points) on 16 vCPUs (Intel Xeon), summing to 8.8 min.", "r²SCAN+U single point, 4 runs (20 atoms, light settings): from 14 s (18 k-points) to 54 s (8 k-points, spin-polarised) on 4 vCPUs, summing to 2.5 min.", "r²SCAN+U search for the lowest filling of the orbitals, 2 runs (20 atoms, 4 k-points, spin-polarised, light settings): 59 s to 2.8 min each on 4 vCPUs (Intel Xeon).", "r²SCAN+U relaxation (20 atoms, 18 k-points, spin-polarised, 7 steps): 3.3 min on 16 vCPUs (Intel Xeon).", "r²SCAN+U single point with band energies, 2 runs (20 atoms, 60 k-points, spin-polarised): 94 s (bands at 36 k-points) and 2.2 min (bands at 70 k-points) on 16 vCPUs (Intel Xeon).", "Together these used 4.7 vCPU-hours."]}}